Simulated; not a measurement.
{"formula": "MgHf(SO4)3", "space_group": "R3c", "property": "band gap under pressure", "method": {"name": "r²SCAN, from cells of slightly less and more volume with the shape and atoms relaxed, at 0 K", "program": "dft", "known_error": "In our tests of r²SCAN on nine mostly stiff crystals without moments, the gap's dE/d ln V was on average 1.0 eV from the measured one and its dE/dP 7 meV per GPa, though a soft crystal's error per GPa can be many times that."}, "notes": ["The slopes leave out spin–orbit coupling, which can change them.", "The remaining notes are on the crystal's structure and ground state.", "The gap in r²SCAN is typically 20 to 30% too narrow, by our tests."], "caution": "Some of these results are doubtful; see the notes after them.", "structure": {"cell": {"a": 8.717, "c": 22.46}, "sites": [["Mg", "6a", 0, 0, -0.0011], ["Hf", "6a", 0, 0, 0.2108], ["S", "18b", 0.0083, 0.2911, 0.1027], ["O", "18b", 0.0287, 0.206, 0.7625], ["O", "18b", 0.031, 0.2067, 0.0508], ["O", "18b", 0.1567, 0.4627, 0.8233], ["O", "18b", 0.1581, 0.4649, 0.1128]], "relaxed_in": "r²SCAN", "starting_structure": "a calculated one from the Materials Project"}, "values": {"gap_slope_with_pressure_meV_per_GPa": -5.3, "gap_slope_with_log_volume_eV": 0.23, "least_direct_gap_slope_with_log_volume_eV": null, "hydrostatic_bulk_modulus_GPa": 43.4}, "ground_state": {"method": "r²SCAN", "program": "dft", "energy_above_hull_meV_per_atom": 0, "band_gap_eV": 5.48, "band_gap_with_spin_orbit_eV": 5.4, "magnetic_order": "none"}, "notes_on_the_results": {"notes": ["With 2% less and more volume (steps of 0.02 in ln V), and the shape and atoms relaxed, the pressure changes by +0.71 and −1.03 GPa, which is a bulk modulus of 43.4 GPa. Each 1% of volume changes a by −0.05% and c by 1.10%.", "The r²SCAN gap changes by −5 meV when squeezed and by +4 meV when stretched, so dE/d ln V is 0.23 eV and dE/dP is −5.3 meV per GPa.", "The least direct gap changes by −8 meV when squeezed and by +18 meV when stretched. Those make no single slope. The squeezed side alone gives a dE/d ln V of 0.38 eV and the stretched side 0.88, and neither counts as a result.", "Its elastic constants didn't settle whether the structure is mechanically stable, and these results are for it with its symmetry kept.", "A slope of under 1 eV in the volume is within the method's error, so even its sign is unsure."]}, "run_times": {"this_property": ["r²SCAN relaxation in a fixed cell, 7 runs (34 atoms, 108 k-points): from 22 s (2 steps) to 59 s (7 steps) on 16 vCPUs, summing to 4.5 min.", "r²SCAN single point with band energies, 3 runs (34 atoms, bands at 24 k-points): from 16 s (25 k-points) to 18 s (3×3×3 k-mesh) on 16 vCPUs (AMD EPYC), summing to 51 s.", "Together these used 86 vCPU-minutes."]}}